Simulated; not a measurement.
{"formula": "C6H6N6S", "space_group": "P2_1/c", "property": "band gap", "method": {"name": "HSE06, without phonons or spin–orbit coupling, but for the values that name the coupling", "program": "dft", "known_error": "In our tests on crystals of molecules or rare-gas atoms, HSE06's gap was 2 to 4.6 eV narrower than our G₀W₀'s and 3.8 narrower than one measured band gap, though 0.3 above one edge of absorption."}, "notes": ["Coordinates of k are in the reciprocal axes of the conventional cell."], "values": {"band_gap_eV": 4.77, "gap_type": "direct", "valence_top_at": "zone-boundary point k = (0.5, 0.5, 0)", "conduction_bottom_at": "zone-boundary point k = (0.5, 0.5, 0)", "least_direct_gap_eV": 4.77, "band_gap_with_spin_orbit_eV": 4.76}, "structure": {"cell": {"a": 13.262, "b": 8.017, "c": 7.517, "beta": 101.63}, "sites": [["C", "4e", 0.0727, 0.0775, 0.315], ["C", "4e", 0.1512, 0.0106, 0.2412], ["C", "4e", 0.2537, 0.7461, 0.1472], ["C", "4e", 0.2766, 0.5802, 0.1818], ["C", "4e", 0.3421, 0.1054, 0.2904], ["C", "4e", 0.365, 0.5025, 0.6385], ["H", "4e", -0.0058, 0.035, 0.2986], ["H", "4e", 0.2253, 0.4762, 0.1846], ["H", "4e", 0.3181, 0.0367, 0.0095], ["H", "4e", 0.3658, 0.2327, 0.2681], ["H", "4e", 0.3857, 0.0635, 0.422], ["H", "4e", 0.4462, 0.0101, 0.1346], ["N", "4e", 0.1091, 0.2128, 0.4139], ["N", "4e", 0.2061, 0.2323, 0.408], ["N", "4e", 0.233, 0.1123, 0.3012], ["N", "4e", 0.3466, 0.6786, 0.6629], ["N", "4e", 0.3802, 0.5636, 0.2169], ["N", "4e", 0.4228, 0.7103, 0.2081], ["S", "4e", 0.1375, 0.6502, 0.5819]], "relaxed_in": "r²SCAN+rVV10", "starting_structure": "a measured one from the Crystallography Open Database"}, "ground_state": {"method": "r²SCAN+rVV10", "program": "dft", "energy_above_hull_meV_per_atom": 334, "band_gap_eV": 3.84, "magnetic_order": "none"}, "notes_on_the_results": {"notes": ["The valence bands are as high at the zone-boundary point k = (0, 0.5, 0), to within 0.01 eV.", "The gap with spin–orbit coupling is HSE06's, less the 0.01 eV that the coupling takes from the gap in r²SCAN on this structure.", "The remaining notes are on the crystal's structure and ground state.", "Its volume ends 7% smaller than in the measured structure from which it began. The calculation leaves out thermal and zero-point expansion."]}, "run_times": {"this_property": ["HSE06 single point with band energies (76 atoms, 12 k-points, bands at 6 k-points): 35 s on 32 vCPUs (Intel Xeon).", "r²SCAN single point, 2 runs (76 atoms): 9 s (12 k-points) and 30 s (60 k-points) on 16 vCPUs (Intel Xeon).", "r²SCAN single point with band energies, 2 runs (76 atoms, 12 k-points): 18 s (bands at 18 k-points) and 52 s (bands at 60 k-points) on 16 vCPUs (Intel Xeon).", "r²SCAN+SOC single point with band energies (76 atoms, 12 k-points, with a search for the band edges over many further k-points): 64 s on 16 vCPUs (Intel Xeon).", "Together these used 65 vCPU-minutes.", "Of these, the runs added for a study of the band edges with spin–orbit coupling (methods run: r²SCAN, r²SCAN+SOC) used 46 vCPU-minutes.", "A calculation may also rest on runs that weren't added for it."]}}